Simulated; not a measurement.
{"formula": "C13H22O", "space_group": "P-1", "property": "relaxed structure and formation energy", "method": {"name": "r²SCAN+rVV10", "program": "dft", "known_error": "On molecular and organic crystals with hydrogen in our tests, none with a Hubbard U, it put 14 formation energies 0.1 eV per atom below their measured enthalpies, and made volumes 5% too small, on average. Its competing phases and elements may have used any of our builds. Put on one zero, their energies agreed within 0.13 meV per atom in nine of ten, but about one magnetic run in fifty ended in another state."}, "notes": ["The hull is built from a list of measured and predicted phases of these elements, in the same method. Most of those were relaxed by a learned potential and then loosely by DFT, which in a few left the potential's cell as it was.", "The formation energy leaves out zero-point energy, which matters with so much hydrogen.", "The cohesive energy is relative to free atoms, and not to free molecules.", "An organic compound can lie far above the hull and still keep, since its bonds change only over high barriers.", "The groups are judged by their atoms' distances, and leave out bonds to metals.", "A label such as C1 counts that element's sites, in the structure's order.", "The formation energy is relative to graphite, H₂ molecules and O₂ molecules.", "Our list of phases has no other structure of this formula, so none was compared.", "In a crystal of molecules, the gap in r²SCAN+rVV10 was typically 35 to 45% narrower than by G₀W₀ in our tests."], "structure": {"cell": {"a": 6.238, "b": 7.063, "c": 13.783, "alpha": 80.99, "beta": 80.47, "gamma": 82.22}, "sites": [["C", "2i", 0.0096, 0.2621, 0.4338], ["C", "2i", 0.0206, 0.3145, 0.2136], ["C", "2i", 0.0463, 0.6912, 0.1709], ["C", "2i", 0.0655, 0.2626, 0.9229], ["C", "2i", 0.1354, 0.4808, 0.1768], ["C", "2i", 0.1248, 0.2716, 0.7386], ["C", "2i", 0.212, 0.2969, 0.2613], ["C", "2i", 0.228, 0.8199, 0.163], ["C", "2i", 0.235, 0.2542, 0.3698], ["C", "2i", 0.3654, 0.3834, 0.1753], ["C", "2i", 0.3748, 0.392, 0.3993], ["C", "2i", 0.3508, 0.0474, 0.3844], ["C", "2i", 0.4734, 0.2661, 0.094], ["H", "2i", 0.0281, 0.2168, 0.5118], ["H", "2i", 0.0925, 0.8335, 0.5877], ["H", "2i", 0.0498, 0.7129, 0.0101], ["H", "2i", 0.0763, 0.5922, 0.5731], ["H", "2i", 0.05, 0.3005, 0.6707], ["H", "2i", 0.1352, 0.1113, 0.9314], ["H", "2i", 0.156, 0.9698, 0.161], ["H", "2i", 0.1974, 0.353, 0.917], ["H", "2i", 0.1936, 0.1203, 0.7474], ["H", "2i", 0.2569, 0.3627, 0.7298], ["H", "2i", 0.3158, 0.7845, 0.227], ["H", "2i", 0.302, 0.542, 0.3865], ["H", "2i", 0.2581, 0.9467, 0.3608], ["H", "2i", 0.3469, 0.807, 0.0961], ["H", "2i", 0.3529, 0.1991, 0.0659], ["H", "2i", 0.363, 0.0027, 0.463], ["H", "2i", 0.387, 0.3564, 0.4785], ["H", "2i", 0.4043, 0.8454, 0.8781], ["H", "2i", 0.4782, 0.4682, 0.1971], ["H", "2i", 0.54, 0.3791, 0.3579], ["H", "2i", 0.5575, 0.3581, 0.0323], ["H", "2i", 0.515, 0.0394, 0.3419], ["O", "2i", 0.1606, 0.7401, 0.776]], "relaxed_in": "r²SCAN+rVV10", "before_relaxation": {"source": "a measured one from the Crystallography Open Database", "space_group": "P-1", "cell": {"a": 6.413, "b": 7.285, "c": 14.211, "alpha": 81.84, "beta": 80.62, "gamma": 79.74}, "sites": [["C", "2i", 0.0142, 0.2597, 0.4285], ["C", "2i", 0.0156, 0.3129, 0.2151], ["C", "2i", 0.0291, 0.679, 0.1743], ["C", "2i", 0.0529, 0.2723, 0.9222], ["C", "2i", 0.1208, 0.4713, 0.18], ["C", "2i", 0.1527, 0.2824, 0.7455], ["C", "2i", 0.2027, 0.2914, 0.2616], ["C", "2i", 0.2043, 0.7955, 0.1744], ["C", "2i", 0.2311, 0.254, 0.3657], ["C", "2i", 0.3468, 0.3711, 0.1766], ["C", "2i", 0.3556, 0.3919, 0.3944], ["C", "2i", 0.3586, 0.0539, 0.3787], ["C", "2i", 0.4502, 0.2532, 0.0967], ["H", "2i", 0.0351, 0.2282, 0.496], ["H", "2i", 0.0634, 0.8313, 0.5895], ["H", "2i", 0.0639, 0.6944, 0.0265], ["H", "2i", 0.0686, 0.6139, 0.5807], ["H", "2i", 0.0992, 0.3171, 0.6836], ["H", "2i", 0.1062, 0.1373, 0.932], ["H", "2i", 0.143, 0.9291, 0.1694], ["H", "2i", 0.1692, 0.3425, 0.9231], ["H", "2i", 0.2127, 0.1486, 0.7522], ["H", "2i", 0.2641, 0.3567, 0.7487], ["H", "2i", 0.2664, 0.7602, 0.2343], ["H", "2i", 0.2732, 0.5189, 0.3877], ["H", "2i", 0.2804, 0.9653, 0.359], ["H", "2i", 0.3161, 0.7721, 0.1197], ["H", "2i", 0.346, 0.1821, 0.0818], ["H", "2i", 0.3774, 0.0191, 0.4464], ["H", "2i", 0.3801, 0.3562, 0.4613], ["H", "2i", 0.4264, 0.8342, 0.8826], ["H", "2i", 0.4458, 0.4474, 0.1949], ["H", "2i", 0.4934, 0.3895, 0.3527], ["H", "2i", 0.4977, 0.3353, 0.0394], ["H", "2i", 0.4992, 0.0501, 0.3391], ["O", "2i", 0.158, 0.7405, 0.7764]]}}, "values": {"formation_energy_eV_per_atom": -0.135, "energy_above_hull_meV_per_atom": 133, "cohesive_energy_eV_per_atom": 4.43, "band_gap_eV": 4.96, "gap_is_direct": true, "least_direct_gap_eV": 4.96, "density_g_per_cm3": 1.1, "volume_Å3_per_atom": 8.16, "magnetic_order": "none", "covalent_groups_of_non_metals_per_formula_unit": {"C13H22O": 1}, "dimensions_of_bonding": 0, "is_polar": false, "nearest_neighbours_Å": {"C–H": 1.09, "C–O": 1.22, "C–C": 1.44}, "neighbours": {"C1, C4, C6, C8, C11, C12 and C13": "3 H at 1.09 Å and 1 C at 1.51 to 1.54 Å", "C2": "1 O at 1.22 Å and 2 C at 1.44 Å", "C3, C5, C7 and C9": "4 C at 1.44 to 1.68 Å", "C10": "1 H at 1.09 Å and 3 C (2 at 1.50 and 1 at 1.51 Å)", "H1, H2, H3, H4, H5, H6, H7, H8, H9, H10, H11, H12, H13, H14, H15, H16, H17, H18, H19, H20, H21 and H22": "1 C at 1.09 Å", "O": "1 C at 1.22 Å"}, "lowest_mixture_of_other_formulas": [{"formula": "CH4", "space_group": "I-43m", "share_of_atoms": 0.694, "formation_energy_eV_per_atom": -0.258, "structure_is_from": "the Materials Project"}, {"formula": "C", "share_of_atoms": 0.222}, {"formula": "H2O", "space_group": "R-3", "share_of_atoms": 0.083, "formation_energy_eV_per_atom": -1.067, "structure_is_from": "the Materials Project"}], "energy_above_that_mixture_meV_per_atom": 133}, "measured": ["Measured at 173 K: a = 6.413 Å, b = 7.285 Å, c = 14.211 Å, α = 81.84°, β = 80.62° and γ = 79.74° (Bhargava et al., Journal of the American Chemical Society, 2005; COD 4100665). The relaxed volume is 8.2% smaller. In the measured cell, the relaxed fractional coordinates put every atom but H within 0.28 Å of its measured place, and every H within 0.44 Å. A measured place of H is often rough, above all where it was found with X-rays, which hardly see H and put it too near the atom that it is bonded to."], "notes_on_the_results": {"notes": ["DFT reaches this structure both by itself and after a learned potential has taken the relaxation's first steps. No distortion of lower symmetry was looked for, except any that an order of spins or orbitals brings, so the crystal may be unstable against one.", "Its volume ends 8% smaller than in the measured structure from which it began. The calculation leaves out thermal and zero-point expansion.", "The strongest bonds, judged by their lengths, form separate C₁₃H₂₂O groups, and the shortest contact between those is H–H at 2.12 Å. Between atoms other than H it is C–O at 3.12 Å.", "No moments survive from a start with parallel spins.", "The band gap is direct, at the zone-boundary point k = (0, 0, 0.5). The valence bands are as high at Γ, to within 0.01 eV. Here k is in the reciprocal axes of the conventional cell."]}, "run_times": {"relaxation_and_ground_state": ["The learned potential PET-MAD, first guess at the structure, which DFT may not use (72 atoms): 59 s on 4 vCPUs (AMD EPYC).", "r²SCAN+rVV10 single point, 2 runs (72 atoms, spin-polarised): 24 s (16 k-points) and 33 s (18 k-points) on 16 vCPUs (Intel Xeon).", "r²SCAN+rVV10 relaxation, 5 runs (72 atoms): from 24 s (18 k-points, 17 steps) to 55 s (72 k-points, 2 steps) on 16 vCPUs, summing to 2.7 min.", "r²SCAN+rVV10 single point with band energies, 2 runs (72 atoms, 24 k-points): 10 s (bands at 30 k-points) and 41 s (bands at 103 k-points) on 16 vCPUs.", "Together these used 76 vCPU-minutes."]}}